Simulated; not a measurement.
{"formula": "MnSi", "space_group": "P2_13", "property": "relaxed structure and ground state", "method": {"name": "rev-vdW-DF2", "program": "VASP 6.6.1", "in_general": "The crystal is relaxed with density functional theory in VASP, a plane-wave PAW code, using rev-vdW-DF2, a nonlocal van der Waals functional, with spin. DFT starts from a learned potential's guess (PET-MAD or PET-OMat) where that lies near the starting structure, and from the starting structure too where the guess goes far. A few collinear magnetic orders are tried wherever a moment survives, and the relaxation keeps the starting symmetry unless such an order lowers it. All this is at 0 K, for perfectly ordered crystals, without zero-point energy, spin–orbit coupling or a Hubbard U. VASP gives the energies, forces and stresses, and our own optimiser moves the atoms and the cell, with the stress corrected for the finite cutoff.", "caveats": ["This functional's exchange is a GGA's, which makes a magnetic insulator's gap far too narrow, or closes it. In our test rev-vdW-DF2 gave NiCl₂ 1.0 eV, where HSE06 gave 4.2."]}, "notes": ["This functional's exchange is a GGA's, which makes a magnetic insulator's gap far too narrow, or closes it. In our test rev-vdW-DF2 gave NiCl₂ 1.0 eV, where HSE06 gave 4.2."], "values": {"volume_Å3_per_atom": 11.42, "density_g_per_cm3": 6.04, "formation_energy_eV_per_atom": -0.459, "band_gap_eV": 0.0, "magnetic_order": "ferromagnetic", "net_spin_moment_μB_per_formula_unit": 0.95, "largest_atomic_spin_moment_μB": 0.95}, "structure": {"cell": {"a": 4.504}, "sites": [["Mn", "4a", 0.1136, 0.1136, 0.1136], ["Si", "4a", 0.405, 0.405, 0.405]], "relaxed_in": "rev-vdW-DF2", "starting_structure": "a measured one from the Crystallography Open Database", "before_relaxation": {"space_group": "P2_13", "cell": {"a": 4.556}, "sites": [["Mn", "4a", 0.1119, 0.1119, 0.1119], ["Si", "4a", 0.4038, 0.4038, 0.4038]]}}, "measured": ["Measured at an unlisted temperature: a = 4.556 Å (Jørgensen and Rasmussen, Powder Diffraction, 1991; COD 9013972). The relaxed volume is 3.4% smaller. In the measured cell, the relaxed fractional coordinates put every atom within 0.02 Å of its measured place."], "notes_on_the_results": {"notes": ["Relaxed MnSi: space group P2_13, 8 atoms in the primitive cell, 11.42 Å³ per atom, 6.04 g/cm³", "Neighbours: Mn has 7 Si (1 at 2.27, 3 at 2.36 and 3 at 2.52 Å) and 6 Mn at 2.76 Å. Si has 7 Mn (1 at 2.27, 3 at 2.36 and 3 at 2.52 Å). The shortest Si–Si distance is 2.78 Å.", "Formation energy: −0.459 eV per atom, from antiferromagnetic γ-Mn (space group I4/mmm, not its usual form) and Si (space group Fd-3m).", "Magnetism: ferromagnetic, with a net moment of 0.95 μB per formula unit (μ₀M = 0.484 T). The moments within atomic spheres, whose radii are about 0.4 of each atom's shortest bond and so grow with it, are Mn 0.95, Si −0.04 μB.", "This is the lowest state found from 14 collinear starts. On the structure relaxed from parallel spins, rougher runs with fewer k-points give the states these energies in meV per Mn, by the share of Mn–Mn pairs that are opposed: parallel, 0; 1/3 at 2.76 Å, 2/3 at 4.10 Å and 2/3 at 4.32 Å, +26; 1/3 at 2.76 Å, 1/3 at 4.10 Å and 2/3 at 4.32 Å (0.4 to 1.0 μB on Mn), +28; 1/3 at 2.76 Å, 2/3 at 4.10 Å and 1/3 at 4.32 Å (0.6 to 0.9 μB on Mn), +29. With each relaxed and with the full k-points, the best other state lies 23 meV per Mn higher. The list leaves out further states, from +30 up.", "Band gap (rev-vdW-DF2): none, so it is a metal. The density of states at the Fermi level, averaged over about 0.1 eV, is 0.65 per eV per atom. Its spin polarisation is 45%, in favour of the minority spin. It is on the verge of being a half-metal, and isn't counted as one: the majority spin has a gap of 0.25 eV, with the Fermi level within 0.05 eV of its lower edge."]}, "run_times": {"this_calculation": ["VASP, rev-vdW-DF2 single point, 11 runs (8 atoms): from 18 s (250 k-points, light settings) to 1.9 min (250 k-points, spin-polarised, light settings) on 16 vCPUs, summing to 11 min.", "VASP, rev-vdW-DF2 single point, 11 runs (16 atoms, spin-polarised): from 82 s (128 k-points, light settings) to 8.4 min (432 k-points) on 32 vCPUs, summing to 42 min.", "The learned potential PET-OMat, finite-difference Hessian to precondition DFT's relaxation, 4 runs: from 9 s (16 atoms) to 12 s (8 atoms) on 4 vCPUs (Intel Xeon), summing to 42 s.", "VASP, rev-vdW-DF2 relaxation, 2 runs (8 atoms, 250 k-points, spin-polarised): 3.5 min (3 steps) and 4.8 min (6 steps) on 16 vCPUs.", "VASP, rev-vdW-DF2 relaxation, 2 runs (16 atoms, spin-polarised, 3 steps): 3.1 min (5×5×5 k-mesh) and 10 min (120 k-points) on 32 vCPUs.", "VASP, rev-vdW-DF2 single point with band energies (8 atoms, 864 k-points, bands at 141 k-points, spin-polarised): 2.6 min on 16 vCPUs (Intel Xeon).", "Together these used 35 vCPU-hours."]}}